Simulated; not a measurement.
{"formula": "Zr8MoSn2", "space_group": "Immm", "property": "electric field gradients and quadrupole couplings", "method": {"name": "r²SCAN", "program": "dft", "known_error": "In our tests on 74 crystals, none a known magnet or with a U, 83 quadrupole couplings lay typically 10% from the measured ones, but small ones can be far off, and in four salts with nearly degenerate d orbitals Fe's Mössbauer splittings were mostly 1.6 to 3 times too large."}, "notes": ["The gradients are for atoms at rest. Vzz is the tensor's principal value of largest size. A coupling is the size of eQVzz/h, for the isotope's tabulated quadrupole moment Q (Stone, IAEA, INDC(NDS)-0833, 2021). A site's number counts its element's sites in the structure's order.", "Spin–orbit coupling is left out, which can move the gradients at and beside Sn. In our tests it moved some heavy elements' by next to nothing, and Bi's in Bi₂Se₃ by over half.", "The gradients are those of the magnetic state, whose order, uneven filling of the orbitals or slight distortion can give a site a gradient or an asymmetry that the structure's symmetry forbids. Where it makes a site's atoms differ, the largest is given. An NQR line leaves out the hyperfine field of that order, which would split it."], "caution": "Some of these results are doubtful; see the notes after them.", "structure": {"cell": {"a": 5.105, "b": 6.666, "c": 14.397}, "sites": [["Zr", "4g", 0, 0.2543, 0], ["Zr", "4i", 0, 0, 0.1754], ["Zr", "8l", 0, 0.2356, 0.364], ["Mo", "2b", 0, 0.5, 0.5], ["Sn", "4j", 0.5, 0, 0.3136]], "relaxed_in": "r²SCAN", "starting_structure": "a calculated one from the Alexandria database"}, "values": {"sites": {"Zr1": {"Vzz_1e21_V_per_m2": 3.7, "asymmetry": 0.12, "isotope": "91Zr", "quadrupole_coupling_size_MHz": 15.7, "highest_NQR_line_MHz": 4.71}, "Zr2": {"Vzz_1e21_V_per_m2": 5.6, "asymmetry": 0.02, "isotope": "91Zr", "quadrupole_coupling_size_MHz": 23.8, "highest_NQR_line_MHz": 7.15}, "Zr3": {"Vzz_1e21_V_per_m2": 8.2, "asymmetry": 0.04, "isotope": "91Zr", "quadrupole_coupling_size_MHz": 34.9, "highest_NQR_line_MHz": 10.5}, "Mo": {"Vzz_1e21_V_per_m2": -14.9, "asymmetry": 0.27, "Vzz_axis": "along a", "isotope": "95Mo", "quadrupole_coupling_size_MHz": 7.94, "highest_NQR_line_MHz": 2.35}, "Sn": {"Vzz_1e21_V_per_m2": 4.46, "asymmetry": 0.66}}}, "ground_state": {"method": "r²SCAN", "program": "dft", "energy_above_hull_meV_per_atom": 83, "magnetic_order": "ferromagnetic", "kind_of_order_is_decided_in_this_method": false}, "notes_on_the_results": {"notes": ["By Löwdin's projections, Mo's d orbitals hold 5.49 electrons, and dxy + dx²−y² − (dxz + dyz)/2 − dz² is +0.14, with z along the axis of Vzz. These counts move charge from anions to cations, so they compare only between sites with like neighbours, and to about 0.03 electron. A positive imbalance makes Vzz more positive, but uneven p orbitals, which aren't counted, often outweigh it.", "At Zr1, Zr2, Zr3 and Sn, a coarser mesh of k-points may change the gradient by up to a quarter, or by 0.04 × 10²¹ V/m² where it is small.", "The remaining notes are on the crystal's structure and ground state.", "The magnetic order is undecided, since the lowest states are too close to rank with confidence. DFT often gives a metal weak moments that the real one lacks, so this one's may not be real."]}, "run_times": {"this_property": ["r²SCAN single point with electric field gradients, 2 runs (11 atoms, spin-polarised): 44 s (432 k-points) and 88 s (960 k-points) on 16 vCPUs (AMD EPYC).", "r²SCAN single point (11 atoms, 432 k-points, spin-polarised): 61 s on 16 vCPUs (AMD EPYC).", "Together these used 51 vCPU-minutes."]}}